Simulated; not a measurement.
{"formula": "Ga3AlN4", "space_group": "P-43m", "property": "electronic permittivity and Born charges", "method": {"name": "HSE06 perturbation theory, with the ions held, on the structure from r²SCAN", "program": "dft", "known_error": "In our tests of HSE06 on 19 crystals without moments, the electronic permittivity was typically 2% from the measured one, and at worst 35% too low."}, "notes": ["The indices and the reflectance, at normal incidence, hold well below the gap and above the vibrations, and the polarisability is by Clausius and Mossotti's relation.", "Tensors have x along a and y in the plane of a and b, and a Born tensor is that of the atom at its site's listed position, with a row for each direction of the field.", "The structure's stability wasn't tested in HSE06.", "The remaining notes are on the crystal's structure and ground state.", "The gap in r²SCAN is typically 20 to 30% too narrow, by our tests."], "structure": {"cell": {"a": 4.466}, "sites": [["Ga", "3c", 0, 0.5, 0.5], ["Al", "1a", 0, 0, 0], ["N", "4e", 0.2447, 0.2447, 0.2447]], "relaxed_in": "r²SCAN", "starting_structure": "a calculated one from the Open Quantum Materials Database"}, "values": {"electronic_permittivity": 4.9, "refractive_index": 2.21, "principal_refractive_indices": [2.214, 2.214, 2.214], "birefringence": 0.0, "reflectance_below_the_gap": 0.143, "electronic_polarisability_Å3_per_formula_unit": 12.0, "electronic_permittivity_tensor": [[4.9, 0, 0], [0, 4.9, 0], [0, 0, 4.9]], "born_charges_e": [{"site": "Ga", "mean": 2.66, "tensor": [[2.73, 0, 0], [0, 2.63, 0], [0, 0, 2.63]]}, {"site": "Al", "mean": 2.58}, {"site": "N", "mean": -2.64, "tensor": [[-2.64, 0.05, 0.05], [0.05, -2.64, 0.05], [0.05, 0.05, -2.64]]}]}, "ground_state": {"method": "r²SCAN", "program": "dft", "energy_above_hull_meV_per_atom": 12, "magnetic_order": "none"}, "notes_on_the_results": {"notes": ["The remaining notes are on the crystal's structure and ground state.", "Another structure of this formula, one from the Materials Project in space group Pm, lies 8 meV per atom below the crystal."]}, "run_times": {"this_property": ["HSE06 single point (8 atoms, 54 k-points): 7 s on 16 vCPUs (AMD EPYC).", "HSE06 DFPT permittivity and Born charges with their ground state (8 atoms, 54 k-points, 96-point k-mesh for the field's response in a reduced basis, 896-point k-mesh for the sum of the electric susceptibility, 3×3×3 k-mesh for the exact exchange in that response): 3.0 min on 16 vCPUs (AMD EPYC).", "Together these used 50 vCPU-minutes."]}}